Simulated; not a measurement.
{"formula": "Ca2Pt4InGa3", "space_group": "P-4m2", "property": "orbital make-up of the electronic states", "method": {"name": "r²SCAN, with Löwdin's projections of the states", "program": "our DFT code", "known_error": "In our tests on 61 crystals, our DFT code and VASP agreed within 0.05 eV on a centre and 1 point on a share nine times in ten, but another choice of orbitals often changes a share by 10 to 60% of itself, and typically moves a centre by 0.1 eV, or by 0.3 for an early metal's d and 0.7 for a metal's p."}, "notes": ["Our DFT code projects the states on free atoms' orbitals, made orthogonal by Löwdin's method, and our own script averages over energy, so counts and shares are approximate.", "A shell's centre is the mean energy of the middle 80% of its filled states, over all its element's atoms, and its marks are the means around their 10% and 90% points. Its count includes its share of the bonds, so a formally empty shell has one too.", "Energies are from the Fermi level, and states are counted down to −12 eV, or −17 for In 5s, In 5p, Ga 4s and Ga 4p. A shell may have gaps between its marks, so its centre is a mean and needn't be a level. Weight in a distant band can pull a mark far out, and the centre too.", "Densities of states are of both spins, and are converged to about 5%, except beside narrow peaks and in dips. Those at the Fermi level are averaged over about 0.1 eV, so beside a steep edge they take in its tail.", "The rest of the states lies in shells that aren't named, such as most elements' outer s, or in no orbital, as between the atoms. Most metals' empty p shells aren't projected on, so their neighbours' counts and shares take in part of that weight.", "The empty d shell of Ca is projected on for the shares, and not for the counts.", "The d shell of Ca is wide enough to take in part of the neighbours' states, so its weight at the Fermi level can be too high.", "These states are calculated without spin–orbit coupling, which would split In 5p and Pt 5d."], "structure": {"cell": {"a": 4.17, "c": 11.109}, "sites": [["Ca", "2g", 0, 0.5, 0.2433], ["Pt", "1a", 0, 0, 0], ["Pt", "1b", 0.5, 0.5, 0], ["Pt", "2g", 0, 0.5, 0.6497], ["In", "1c", 0.5, 0.5, 0.5], ["Ga", "1d", 0, 0, 0.5], ["Ga", "2g", 0, 0.5, 0.8714]], "relaxed_in": "r²SCAN", "starting_structure": "a calculated one from the Alexandria database"}, "values": {"filled_shells": {"Pt 5d": {"electrons_per_atom": 9.1, "centre_eV": -3.6, "lower_mark_eV": -5.3, "upper_mark_eV": -2.2}, "In 5s": {"electrons_per_atom": 1.1, "centre_eV": -6.19, "lower_mark_eV": -9.5, "upper_mark_eV": -1.3}, "In 5p": {"electrons_per_atom": 2.2, "centre_eV": -3.88, "lower_mark_eV": -8.2, "upper_mark_eV": -0.5}, "Ga 4s": {"electrons_per_atom": 1.3, "centre_eV": -6.85, "lower_mark_eV": -9.2, "upper_mark_eV": -1.5}, "Ga 4p": {"electrons_per_atom": 2.4, "centre_eV": -3.53, "lower_mark_eV": -6.6, "upper_mark_eV": -0.6}}, "states_at_the_fermi_level_per_eV_per_atom": 0.43, "mean_states_per_eV_per_atom_in_ranges_from_the_fermi_level": {"−1.5 to 0 eV": 0.33, "−0.3 to 0 eV": 0.37, "0 to 0.3 eV": 0.42, "0 to 1.5 eV": 0.43}, "shares_at_the_fermi_level_percent": {"Ga 4p": 32, "Pt 5d": 22, "Ca 3d": 17, "In 5p": 12, "Ga 4s": 4, "In 5s": 1, "the rest": 11}, "states_at_the_fermi_level_per_eV_per_atom_of_its_element": {"Ca 3d": 0.38, "Pt 5d": 0.24, "In 5s": 0.062, "In 5p": 0.52, "Ga 4s": 0.064, "Ga 4p": 0.46}}, "ground_state": {"method": "r²SCAN", "program": "our DFT code", "energy_above_hull_meV_per_atom": 20, "magnetic_order": "none"}, "notes_on_the_results": {"notes": ["Within 1.5 eV of the Fermi level the density of states, per eV and atom and averaged over about 0.1 eV, is highest (0.50) at +0.45 eV. Within 1.5 eV of the Fermi level it is lowest (0.28) at −1.20 eV."]}, "run_times": {"this_property": ["Our DFT code, r²SCAN single point with density of states, 2 runs (10 atoms, 324 k-points, 1,536-point k-mesh for the density of states): 31 to 35 s each on 16 vCPUs (AMD EPYC).", "Of these, the runs added for the analysis of the shells (methods run: r²SCAN) used 9.3 vCPU-minutes.", "Of these, the runs added for the analysis of the Fermi level (methods run: r²SCAN) used 8.3 vCPU-minutes.", "A calculation may also rest on runs that weren't added for it."]}}